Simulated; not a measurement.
{"formula": "C12H17NO6", "space_group": "P2_1", "property": "electric field gradients and quadrupole couplings", "method": {"name": "r²SCAN+rVV10", "program": "dft", "known_error": "In our tests on 74 crystals, 83 quadrupole couplings of various elements lay typically 10% from the measured ones, and within 25% four times in five, though small ones can be far off."}, "notes": ["The gradients are for atoms at rest. Vzz is the tensor's principal value of largest size. A coupling is the size of eQVzz/h, for the isotope's tabulated quadrupole moment Q (Stone, IAEA, INDC(NDS)-0833, 2021). A site's number counts its element's sites in the structure's order.", "Our tests had no ²H, and no ¹⁴N in a molecule. Where water or a CH₃, NH₃ or NH₄ group turns, a measured coupling is an average, and can be far smaller.", "The remaining notes are on the crystal's structure and ground state.", "The gap in r²SCAN+rVV10 is typically 20 to 30% too narrow, by our tests."], "caution": "Some of these results are doubtful; see the notes after them.", "values": {"sites": {"C1": {"Vzz_1e21_V_per_m2": 0.96, "asymmetry": 0.23}, "C2": {"Vzz_1e21_V_per_m2": 3.93, "asymmetry": 0.39}, "C3": {"Vzz_1e21_V_per_m2": 3.27, "asymmetry": 0.39}, "C4": {"Vzz_1e21_V_per_m2": 3.76, "asymmetry": 0.3}, "C5": {"Vzz_1e21_V_per_m2": 2.99, "asymmetry": 0.11}, "C6": {"Vzz_1e21_V_per_m2": 3.02, "asymmetry": 0.09}, "C7": {"Vzz_1e21_V_per_m2": 3.28, "asymmetry": 0.33}, "C8": {"Vzz_1e21_V_per_m2": 3.79, "asymmetry": 0.74}, "C9": {"Vzz_1e21_V_per_m2": 2.9, "asymmetry": 0.1}, "C10": {"Vzz_1e21_V_per_m2": 2.52, "asymmetry": 0.49}, "C11": {"Vzz_1e21_V_per_m2": 2.94, "asymmetry": 0.18}, "C12": {"Vzz_1e21_V_per_m2": 3.08, "asymmetry": 0.07}, "H1": {"Vzz_1e21_V_per_m2": 2.77, "asymmetry": 0.03, "isotope": "2H", "quadrupole_coupling_size_MHz": 0.191, "highest_NQR_line_MHz": 0.145}, "H2": {"Vzz_1e21_V_per_m2": 2.79, "asymmetry": 0.04, "isotope": "2H", "quadrupole_coupling_size_MHz": 0.193, "highest_NQR_line_MHz": 0.147}, "H3": {"Vzz_1e21_V_per_m2": 2.79, "asymmetry": 0.03, "isotope": "2H", "quadrupole_coupling_size_MHz": 0.193, "highest_NQR_line_MHz": 0.146}, "H4": {"Vzz_1e21_V_per_m2": 3.63, "asymmetry": 0.13, "isotope": "2H", "quadrupole_coupling_size_MHz": 0.251, "highest_NQR_line_MHz": 0.196}, "H5": {"Vzz_1e21_V_per_m2": 4.11, "asymmetry": 0.14, "isotope": "2H", "quadrupole_coupling_size_MHz": 0.284, "highest_NQR_line_MHz": 0.223}, "H6": {"Vzz_1e21_V_per_m2": 2.82, "asymmetry": 0.05, "isotope": "2H", "quadrupole_coupling_size_MHz": 0.195, "highest_NQR_line_MHz": 0.148}, "H7": {"Vzz_1e21_V_per_m2": 2.82, "asymmetry": 0.02, "isotope": "2H", "quadrupole_coupling_size_MHz": 0.195, "highest_NQR_line_MHz": 0.147}, "H8": {"Vzz_1e21_V_per_m2": 2.44, "asymmetry": 0.03, "isotope": "2H", "quadrupole_coupling_size_MHz": 0.169, "highest_NQR_line_MHz": 0.128}, "H9": {"Vzz_1e21_V_per_m2": 2.82, "asymmetry": 0.07, "isotope": "2H", "quadrupole_coupling_size_MHz": 0.195, "highest_NQR_line_MHz": 0.15}, "H10": {"Vzz_1e21_V_per_m2": 2.57, "asymmetry": 0.06, "isotope": "2H", "quadrupole_coupling_size_MHz": 0.178, "highest_NQR_line_MHz": 0.136}, "H11": {"Vzz_1e21_V_per_m2": 2.86, "asymmetry": 0.07, "isotope": "2H", "quadrupole_coupling_size_MHz": 0.197, "highest_NQR_line_MHz": 0.152}, "H12": {"Vzz_1e21_V_per_m2": 1.12, "asymmetry": 0.26, "isotope": "2H", "quadrupole_coupling_size_MHz": 0.078, "highest_NQR_line_MHz": 0.063}, "H13": {"Vzz_1e21_V_per_m2": 2.67, "asymmetry": 0.03, "isotope": "2H", "quadrupole_coupling_size_MHz": 0.184, "highest_NQR_line_MHz": 0.14}, "H14": {"Vzz_1e21_V_per_m2": 2.65, "asymmetry": 0.04, "isotope": "2H", "quadrupole_coupling_size_MHz": 0.183, "highest_NQR_line_MHz": 0.139}, "H15": {"Vzz_1e21_V_per_m2": 2.88, "asymmetry": 0.07, "isotope": "2H", "quadrupole_coupling_size_MHz": 0.199, "highest_NQR_line_MHz": 0.153}, "H16": {"Vzz_1e21_V_per_m2": 2.64, "asymmetry": 0.06, "isotope": "2H", "quadrupole_coupling_size_MHz": 0.183, "highest_NQR_line_MHz": 0.14}, "H17": {"Vzz_1e21_V_per_m2": 2.88, "asymmetry": 0.07, "isotope": "2H", "quadrupole_coupling_size_MHz": 0.199, "highest_NQR_line_MHz": 0.153}, "O1": {"Vzz_1e21_V_per_m2": -16.2, "asymmetry": 0.97, "isotope": "17O", "quadrupole_coupling_size_MHz": 10.1, "highest_NQR_line_MHz": 2.67}, "O2": {"Vzz_1e21_V_per_m2": -12.7, "asymmetry": 0.4, "isotope": "17O", "quadrupole_coupling_size_MHz": 7.86, "highest_NQR_line_MHz": 2.29}, "O3": {"Vzz_1e21_V_per_m2": 11.3, "asymmetry": 0.11, "isotope": "17O", "quadrupole_coupling_size_MHz": 6.97, "highest_NQR_line_MHz": 2.09}, "O4": {"Vzz_1e21_V_per_m2": -17.5, "asymmetry": 0.9, "isotope": "17O", "quadrupole_coupling_size_MHz": 10.8, "highest_NQR_line_MHz": 2.91}, "O5": {"Vzz_1e21_V_per_m2": 10.3, "asymmetry": 0.89, "isotope": "17O", "quadrupole_coupling_size_MHz": 6.36, "highest_NQR_line_MHz": 1.71}, "O6": {"Vzz_1e21_V_per_m2": -14.5, "asymmetry": 0.12, "isotope": "17O", "quadrupole_coupling_size_MHz": 8.99, "highest_NQR_line_MHz": 2.69}, "N": {"Vzz_1e21_V_per_m2": 2.05, "asymmetry": 0.19, "Vzz_axis": "along b (towards a neighbouring C)", "isotope": "14N", "quadrupole_coupling_size_MHz": 1.02, "highest_NQR_line_MHz": 0.81}}}, "structure": {"cell": {"a": 6.32, "b": 13.448, "c": 7.467, "beta": 108.56}, "sites": [["C", "2a", 0.0122, 0, 0.1804], ["C", "2a", 0.1306, 0.8034, 0.8595], ["C", "2a", 0.1738, 0.8339, 0.6775], ["C", "2a", 0.2285, 0.4699, 0.8525], ["C", "2a", 0.2741, 0.113, 0.8348], ["C", "2a", 0.3062, 0.1069, 0.6591], ["C", "2a", 0.322, 0.7557, 0.6251], ["C", "2a", 0.362, 0.7871, 0.4429], ["C", "2a", 0.3608, 0.5097, 0.2026], ["C", "2a", 0.3901, 0.5168, 0.0256], ["C", "2a", 0.4262, 0.0685, 0.9913], ["C", "2a", 0.4878, 0.0544, 0.6408], ["H", "2a", 0.0253, 0.0808, 0.1892], ["H", "2a", 0.0696, 0.975, 0.0647], ["H", "2a", 0.1214, 0.9683, 0.3119], ["H", "2a", 0.1512, 0.3327, 0.4194], ["H", "2a", 0.1472, 0.6501, 0.4753], ["H", "2a", 0.1309, 0.152, 0.851], ["H", "2a", 0.1587, 0.3301, 0.7344], ["H", "2a", 0.1731, 0.3308, 0.9636], ["H", "2a", 0.1911, 0.1427, 0.5363], ["H", "2a", 0.2654, 0.9045, 0.7043], ["H", "2a", 0.2217, 0.4681, 0.2201], ["H", "2a", 0.2512, 0.7688, 0.1674], ["H", "2a", 0.2782, 0.4893, 0.7301], ["H", "2a", 0.4088, 0.3351, 0.9046], ["H", "2a", 0.4039, 0.0743, 0.129], ["H", "2a", 0.4832, 0.7538, 0.7371], ["H", "2a", 0.4881, 0.5477, 0.496], ["O", "2a", 0.0293, 0.3455, 0.4703], ["O", "2a", 0.0669, 0.2915, 0.146], ["O", "2a", 0.2135, 0.7497, 0.2931], ["O", "2a", 0.2222, 0.6605, 0.6086], ["O", "2a", 0.3017, 0.7943, 1.0047], ["O", "2a", 0.4868, 0.3429, 0.5603], ["N", "2a", 0.2444, 0.3582, 0.8658]], "relaxed_in": "r²SCAN+rVV10", "starting_structure": "a measured one from the Crystallography Open Database"}, "ground_state": {"method": "r²SCAN+rVV10", "program": "dft", "energy_above_hull_meV_per_atom": 148, "magnetic_order": "none"}, "notes_on_the_results": {"notes": ["By Löwdin's projections, N's p orbital along the axis of Vzz holds 1.28 electrons, and the two across it 1.41 each on average. These counts move charge from anions to cations, so they compare only between sites with like neighbours, and to about 0.03 electron. In our tests an imbalance of under 0.2 electron followed the gradient poorly.", "Where the asymmetry is near 1, Vzz's sign and axis say little."]}, "run_times": {"this_property": ["r²SCAN+rVV10 single point with electric field gradients (72 atoms, 60 k-points): 34 s on 16 vCPUs (Intel Xeon).", "r²SCAN+rVV10 single point (72 atoms, 60 k-points): 67 s on 16 vCPUs (Intel Xeon).", "Together these used 27 vCPU-minutes."]}}